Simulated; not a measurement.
{"formula": "HgZn2S3", "space_group": "Fdd2", "property": "point defect", "of": {"defect": "Al on Zn's site", "site": ["Zn", "8a", 0, 0, 0.9994]}, "method": {"name": "r²SCAN supercell at one k-point, searched from several starting structures in PBEsol, corrected for its size, and set against HSE06's band edges", "program": "VASP 6.6.1, with our DFT code for the band edges and the permittivity, and pydefect 0.10.1 for the correction"}, "notes": ["Only the nearest neighbours are listed, so longer bonds may be left out.", "The remaining notes are on the crystal's structure and ground state.", "The gap in r²SCAN is typically 20 to 30% too narrow, by our tests."], "caution": "Some of these results are doubtful; see the notes after them.", "structure": {"cell": {"a": 7.88, "b": 23.652, "c": 11.056}, "sites": [["Hg", "16b", 0.0033, 0.1707, 0], ["Zn", "8a", 0, 0, 0.4993], ["Zn", "8a", 0, 0, 0.9994], ["Zn", "16b", 0.0003, 0.165, 0.4996], ["S", "16b", 0.0012, 0.2584, 0.1338], ["S", "16b", 0.0161, 0.4207, 0.6224], ["S", "16b", 0.0174, 0.0824, 0.617]], "relaxed_in": "r²SCAN", "starting_structure": "a calculated one from the Alexandria database"}, "values": {"host_band_gap_eV": 2.11, "stable_charges": [1, 0], "transition_levels": [{"charges": "+1/0", "above_valence_band_eV": 2.09, "below_conduction_band_eV": 0.02, "kind": "shallow donor"}], "formation_energy_with_fermi_level_at_valence_band_top_eV": {"+1": -1.27, "0": 0.82}, "formation_energy_with_fermi_level_in_mid_gap_eV": -0.22, "growth_for_these_energies": {"favours_the_defect": "most", "chemical_potentials_from_elements_at_0_K_eV": {"Al": -2.51, "Zn": -1.48}, "in_equilibrium_with": ["the phases into which the crystal would decompose, in its place", "elemental Hg", "solid HgS from the Materials Project", "solid ZnS from the Materials Project", "solid ZnAl₂S₄ from the Materials Project"]}}, "ground_state": {"method": "r²SCAN", "program": "our DFT code", "energy_above_hull_meV_per_atom": 21, "magnetic_order": "none"}, "notes_on_the_results": {"notes": ["Charges from +1 to −1 were calculated, in a supercell of 72 atoms whose images lie 11.1 Å apart. There, at one mean-value k-point, away from Γ, VASP relaxed 13 defect structures with PBEsol, and then, with r²SCAN, the best at each charge that the defect held. A relaxation stops, often at its first step in the second functional, once it is predicted to gain under 4 meV more in the first or 8 meV in the second, and that gain is counted. One that runs out of steps may have up to 50 meV left. The size correction (after Kumagai and Oba) uses a static permittivity of 11.5 to 12.2 by axis. Of three sites it is on the one that is lowest at a charge of +1, by 0.05 and 0.12 eV in PBEsol. Its other charges were started only there, and on another site its levels may differ.", "Aligned by the mean electrostatic potential, HSE06's valence-band top lies 0.41 eV below r²SCAN's, and its conduction-band bottom 0.23 eV above r²SCAN's, whose gap is 1.46 eV with the supercell's settings. These values leave out spin–orbit coupling, which hardly changes the ground state's gap. Unless it is said below, a deep level stays put while those edges move, so its depth changes by that edge's shift.", "The level (+1/0) is shallow: no deeper state of its electron was found by a search that began in PBEsol, and a hydrogen-like model with a calculated band mass of 0.17 free-electron masses binds it by roughly 0.017 eV.", "At a charge of +1, it has 4 S at 2.25 to 2.28 Å, where Zn had 4 S at 2.32 to 2.35 Å.", "These energies put the crystal 21 meV per atom above its competing phases of other formulas, which is within the functional's error, so it is taken as level with them, which narrows the chemical potentials' range or fixes them.", "At a charge of −1 the extra electrons spread widely from each of the search's usual starting structures that settled in PBEsol, whose conduction band lies too low. So four distorted starting structures were relaxed again at a k-point where that band lies 0.56 eV higher. The lowest structure that kept those electrons localised was relaxed in r²SCAN at the usual k-point, and kept them there too.", "With the Fermi level at the valence-band top, the formation energy is 3.81 eV at a charge of −1. By these runs that charge is never stable, and in a larger cell the defect may not keep it.", "With the Fermi level less than 1.27 eV above the valence-band top its energy is below zero, so it would form until it had pushed the Fermi level back."], "on_the_method": {"known_error": "Twenty donors' levels were 0.15 eV from measured ones on average, but the seven deeper than 0.1 eV were 0.4 off and the worst 1.4; formation energies were 0.5 eV off for Schottky and Frenkel pairs, nearly all in halides, and a like calculation of neutral oxygen vacancies was 0.8 eV off."}}, "run_times": {"this_property": ["Our DFT code, r²SCAN single point (24 atoms, 25 k-points): 24 s on 4 vCPUs (AMD EPYC).", "Our DFT code, HSE06 single point (24 atoms, 32 k-points): 2.3 min on 32 vCPUs (AMD EPYC).", "Our DFT code, r²SCAN single point with band energies (24 atoms, 48 k-points, bands at 4 k-points): 37 s on 4 vCPUs (AMD EPYC).", "Our DFT code, r²SCAN DFPT Γ-point phonons, permittivity and Born charges with their ground state (24 atoms, 48 k-points, further k-points of its own for the field's response): 6.1 min on 16 vCPUs (AMD EPYC).", "pydefect, finite-size charge corrections, 13 runs: 2 to 3 s each on 4 vCPUs, summing to 28 s.", "Its runs, timed or not, include those on the perfect crystal, and any on an element, but not those behind its hull of competing phases."]}}